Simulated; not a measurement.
{"material": "amorphous Hf₅₈Al₄₂ oxynitride with 7% N", "family": "amorphous high-κ oxides", "design": {"base": "Al", "second": "Hf", "second_percent": 58, "third": null, "third_percent": 0, "fourth": null, "fourth_percent": 0, "nitrogen": 7}, "nominal_atomic_percent": {"Al": 15.39, "Hf": 21.25, "N": 4.44, "O": 58.93}, "method": "One cell of this glass, which learned potentials quenched from the melt and DFT then relaxed. One cell's values scatter about the glass's. Springs kept the hot anions from pairing. So fast a quench leaves more disorder than a real glass has, and the composition may really crystallise or unmix. VASP then calculated the cells in r²SCAN+rVV10 at one k-point, without spin. A cell counts as relaxed if no force is over 0.15 eV/Å. A learned potential proposes how the ions follow a strain or a field, and directions in which it slides are pinned. That can leave one cell's modulus a fifth too high. The moduli are Voigt's averages, an upper bound. Neighbours are counted within 1.32 times the cation's usual distance to its three nearest anions, and their means are over the cations. The mean bond length averages each kind of bond's median. The formation energy is from the elements' crystals and molecules, whose runs had their own cutoff and k-meshes, with no correction. The electrons' responses are plain r²SCAN's. The spectrum is of independent electrons on a finer mesh, with the empty bands raised by HSE06's shift. Tauc's line is fitted where α is 30,000 to 200,000 per cm, and no gap is given where it ends well below the cells' lowest transitions. The index is at 633 nm, from ε∞ in a finite field, with that spectrum's dispersion.", "check_against_measurements": {"summary": "Against measurements on dense films and bulk glasses of oxides and oxynitrides, this method's mean error, and its root-mean-square error in a change, were: density 1% low and 5% (45 cases); Young's modulus 18% low and 21% (29 cases); index 1% high and 3% (34 cases); dielectric constant κ 3% low and 37% (76 cases); Tauc gap 13% low and 23% (31 cases, and 1 with no value). Over amorphous materials of all sorts, they were 1% high and 2% for 50 bond lengths, and 1% high and 13% for 53 coordination numbers. No formation energy or thermal conductivity was compared.", "properties": {"density": {"bar": "met", "least_change_taken_as_resolved": "12%"}, "Young's modulus": {"bar": "missed, with an error in a change of 21% (23% among films), against a bar of 11% and 64% for predicting no change", "least_change_taken_as_resolved": "26%"}, "refractive index": {"bar": "missed, with an error in a change of 4.1% among films, against a bar of 3.5% and 19% for predicting no change", "least_change_taken_as_resolved": "7%"}, "dielectric constant κ": {"bar": "missed, with an error in a change of 37% (45% among films), against a bar of 15% and 90% for predicting no change", "least_change_taken_as_resolved": "57%"}, "Tauc gap": {"bar": "missed, with an error in a change of 23%, against a bar of 9% and 39% for predicting no change", "least_change_taken_as_resolved": "26%"}, "mean bond length": {"bar": "missed, with an error in a change of 2.7% among films, against a bar of 2% and 22% for predicting no change", "least_change_taken_as_resolved": "4%"}, "mean coordination number": {"bar": "missed, with an error in a change of 13% (15% among films), against a bar of 10% and 69% for predicting no change", "least_change_taken_as_resolved": "17%"}}}, "atoms_in_the_cell": {"Al": 16, "Hf": 21, "N": 4, "O": 60}, "density_g_per_cm3": 7.103, "youngs_modulus_gpa": 148.073, "mean_coordination": 5.432, "mean_bond_length_angstrom": 1.995, "formation_energy_ev_per_atom": -3.375, "static_dielectric_constant": 13.604, "refractive_index": 1.965, "tauc_gap_ev": 5.003, "bulk_modulus_gpa": 132.259, "shear_modulus_gpa": 56.37, "electronic_dielectric_constant": 3.753, "hse06_gap_between_levels_at_gamma_ev": 4.75, "failures": [], "structure_from_the_learned_potential": {"cubic_cell_side_angstrom": 10.67, "positions_angstrom": {"Al": [[5.873, 1.014, 6.608], [5.595, 7.01, 5.48], [0.561, 9.546, 1.955], [3.433, 0.838, 8.464], [8.227, 7.985, 5.812], [5.049, 4.683, 4.244], [7.898, 7.976, 8.986], [3.542, 3.401, 6.259], [2.698, 6.14, 4.97], [6.445, 2.026, 3.155], [8.067, 0.253, 9.127], [3.306, 1.662, 2.467], [5.246, 6.968, 10.171], [7.459, 5.233, 9.555], [9.314, 7.788, 2.556], [10.006, 3.622, 0.156]], "Hf": [[4.969, 4.252, 8.631], [2.527, 6.515, 8.386], [10.076, 5.133, 4.993], [1.485, 1.644, 10.659], [1.379, 4.371, 2.457], [0.159, 9.716, 8.847], [2.953, 9.314, 10.489], [5.521, 1.188, 0.33], [1.52, 1.199, 4.732], [3.614, 7.632, 2.562], [5.382, 9.174, 8.143], [6.876, 9.763, 3.573], [7.562, 4.956, 1.933], [10.621, 6.683, 10.333], [9.013, 0.496, 6.237], [1.291, 3.624, 7.965], [7.034, 3.747, 6.238], [0.746, 8.363, 5.356], [3.907, 9.726, 5.076], [9.569, 1.904, 3.054], [4.311, 4.304, 1.008]], "N": [[4.554, 10.561, 9.645], [1.24, 8.016, 9.44], [5.206, 3.127, 10.257], [3.139, 4.638, 7.571]], "O": [[7.501, 1.804, 6.342], [8.896, 6.12, 2.78], [8.895, 9.327, 9.461], [2.561, 8.05, 4.34], [2.029, 2.609, 3.316], [7.919, 0.993, 3.774], [10.617, 8.579, 3.517], [6.971, 7.621, 4.652], [2.979, 5.674, 2.096], [4.741, 8.256, 6.376], [2.217, 8.88, 1.736], [2.485, 3.303, 0.976], [3.882, 5.589, 10.037], [8.209, 4.614, 5.021], [8.014, 8.864, 2.312], [4.376, 6.462, 4.269], [10.31, 3.747, 3.471], [0.235, 5.034, 0.867], [2.668, 2.326, 9.035], [6.376, 8.362, 9.726], [4.792, 2.55, 2.182], [8.786, 6.528, 9.41], [1.196, 5.734, 4.077], [5.963, 6.034, 8.749], [7.366, 1.062, 10.427], [0.174, 2.871, 9.49], [10.224, 1.578, 5.136], [2.177, 2.289, 6.348], [4.905, 8.935, 3.448], [7.385, 8.012, 7.332], [3.859, 8.003, 8.95], [3.322, 0.59, 3.864], [10.511, 2.344, 1.237], [0.593, 10.439, 0.29], [1.959, 10.653, 8.948], [5.733, 0.07, 5.123], [1.938, 6.907, 6.455], [9.504, 0.755, 8.208], [9.736, 7.076, 5.638], [7.18, 4.034, 8.223], [0.947, 5.401, 8.984], [10.439, 9.409, 6.881], [5.639, 4.955, 2.592], [7.776, 3.013, 2.37], [4.34, 7.97, 0.728], [6.499, 5.873, 0.42], [6.826, 10.652, 7.835], [5.034, 2.676, 7.015], [10.349, 8.011, 1.125], [3.069, 0.714, 0.969], [4.236, 0.134, 7.041], [0.366, 0.41, 2.982], [8.436, 4.316, 0.096], [3.383, 4.357, 4.816], [8.388, 9.618, 5.201], [5.705, 5.286, 5.92], [0.033, 4.177, 6.55], [6.047, 0.482, 2.22], [5.886, 3.083, 4.525], [1.883, 10.097, 5.625]]}}, "structure_relaxed_by_dft": {"cubic_cell_side_angstrom": 10.67, "positions_angstrom": {"Al": [[5.879, 1.008, 6.609], [5.586, 7.003, 5.486], [0.563, 9.541, 1.951], [3.431, 0.828, 8.466], [8.227, 7.997, 5.818], [5.05, 4.679, 4.245], [7.902, 7.99, 9.005], [3.532, 3.391, 6.247], [2.695, 6.127, 4.97], [6.445, 2.03, 3.142], [8.073, 0.271, 9.15], [3.33, 1.648, 2.478], [5.253, 6.973, 10.171], [7.456, 5.236, 9.55], [9.32, 7.786, 2.553], [10.002, 3.617, 0.156]], "Hf": [[4.969, 4.254, 8.616], [2.538, 6.522, 8.384], [10.065, 5.138, 4.978], [1.497, 1.655, 10.659], [1.377, 4.358, 2.458], [0.162, 9.722, 8.861], [2.943, 9.303, 10.49], [5.505, 1.193, 0.337], [1.514, 1.196, 4.72], [3.615, 7.63, 2.567], [5.39, 9.17, 8.144], [6.866, 9.755, 3.575], [7.56, 4.967, 1.928], [10.618, 6.664, 10.328], [9.03, 0.477, 6.265], [1.289, 3.632, 7.96], [7.033, 3.727, 6.23], [0.75, 8.357, 5.357], [3.9, 9.719, 5.083], [9.563, 1.892, 3.051], [4.306, 4.313, 1.007]], "N": [[4.547, 10.559, 9.641], [1.25, 8.017, 9.455], [5.195, 3.131, 10.253], [3.14, 4.646, 7.55]], "O": [[7.51, 1.788, 6.318], [8.91, 6.114, 2.794], [8.892, 9.343, 9.478], [2.553, 8.05, 4.331], [2.037, 2.592, 3.294], [7.907, 0.981, 3.732], [10.62, 8.574, 3.512], [6.965, 7.623, 4.669], [2.976, 5.669, 2.101], [4.731, 8.244, 6.383], [2.222, 8.879, 1.741], [2.48, 3.315, 0.959], [3.891, 5.587, 10.017], [8.201, 4.603, 5.009], [8.016, 8.859, 2.31], [4.371, 6.463, 4.278], [10.316, 3.735, 3.477], [0.236, 5.027, 0.87], [2.668, 2.326, 9.019], [6.375, 8.369, 9.743], [4.799, 2.564, 2.164], [8.784, 6.533, 9.406], [1.191, 5.731, 4.079], [5.972, 6.048, 8.74], [7.36, 1.074, 10.453], [0.186, 2.883, 9.495], [10.215, 1.558, 5.126], [2.158, 2.294, 6.337], [4.905, 8.928, 3.451], [7.392, 8.051, 7.346], [3.865, 8.014, 8.952], [3.341, 0.598, 3.884], [10.51, 2.342, 1.238], [0.609, 10.434, 0.294], [1.953, 10.659, 8.95], [5.743, 0.042, 5.138], [1.938, 6.915, 6.454], [9.514, 0.772, 8.234], [9.734, 7.084, 5.642], [7.174, 4.035, 8.218], [0.956, 5.408, 8.98], [10.438, 9.424, 6.885], [5.639, 4.97, 2.595], [7.772, 3.029, 2.371], [4.334, 7.951, 0.727], [6.495, 5.875, 0.415], [6.827, 0.005, 7.863], [5.036, 2.672, 7.002], [10.349, 8.003, 1.118], [3.081, 0.722, 0.973], [4.233, 0.13, 7.039], [0.372, 0.402, 2.975], [8.437, 4.324, 0.095], [3.381, 4.349, 4.804], [8.389, 9.626, 5.197], [5.709, 5.279, 5.922], [0.027, 4.188, 6.543], [6.005, 0.478, 2.231], [5.879, 3.074, 4.518], [1.874, 10.097, 5.617]]}}, "run_times": ["melt and quench on the learned potential PET-MAD-S 1.6 (with VASP's single points, to correct its pressure), 6 runs (101 atoms): 5,407 to 6,316 s each on 4 vCPUs (Intel Xeon).", "r²SCAN+rVV10 relaxation in VASP, 6 runs (101 atoms): 312 to 595 s each on 16 vCPUs (AMD EPYC).", "r²SCAN response to a field in VASP, 4 runs (101 atoms): 890 to 1,664 s each on 16 vCPUs (AMD EPYC, Intel Xeon).", "r²SCAN+rVV10 force constants in VASP, 4 runs (101 atoms): 515 to 712 s each on 16 vCPUs (AMD EPYC, Intel Xeon).", "r²SCAN+rVV10 elastic constants in VASP, 6 runs (101 atoms): 848 to 1,304 s each on 16 vCPUs (AMD EPYC, Intel Xeon).", "HSE06 levels in VASP, 4 runs (101 atoms): 130 to 341 s each on 16 vCPUs (AMD EPYC, Intel Xeon).", "r²SCAN optical spectrum in VASP, 4 runs (101 atoms): 463 to 700 s each on 16 vCPUs (AMD EPYC)."]}